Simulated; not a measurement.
{"formula": "MoRh6Ir2", "space_group": "C2/m", "property": "electric field gradients and quadrupole couplings", "method": {"name": "r²SCAN", "program": "dft", "known_error": "These runs use's own PAW data, which differ from the ground state's."}, "notes": ["The gradients are for atoms at rest. Vzz is the tensor's principal value of largest size. A coupling is the size of eQVzz/h, for the isotope's tabulated quadrupole moment Q (Stone, IAEA, INDC(NDS)-0833, 2021). A site's number counts its element's sites in the structure's order.", "Spin–orbit coupling is left out, which can move the gradients at and beside Ir. In our tests it moved some heavy elements' by next to nothing, and Bi's in Bi₂Se₃ by over half."], "caution": "Some of these results are doubtful; see the notes after them.", "structure": {"cell": {"a": 8.571, "b": 3.818, "c": 8.12, "beta": 108.63}, "sites": [["Mo", "2a", 0, 0, 0], ["Rh", "4i", 0.0007, 0, 0.672], ["Rh", "4i", 0.3334, 0, 0.1088], ["Rh", "4i", 0.336, 0, 0.4493], ["Ir", "4i", 0.3361, 0, 0.7776]], "relaxed_in": "r²SCAN", "starting_structure": "a calculated one from the Alexandria database"}, "values": {"sites": {"Mo": {"Vzz_1e21_V_per_m2": 2.04, "asymmetry": 0.28, "isotope": "95Mo", "quadrupole_coupling_size_MHz": 1.09, "highest_NQR_line_MHz": 0.321}, "Rh1": {"Vzz_1e21_V_per_m2": 0.78, "asymmetry": 0.21}, "Rh2": {"Vzz_1e21_V_per_m2": 0.56, "asymmetry": 0.79}, "Rh3": {"Vzz_1e21_V_per_m2": -0.68, "asymmetry": 0.4}, "Ir": {"Vzz_1e21_V_per_m2": -2.38, "asymmetry": 0.43, "Vzz_axis": "at 17° to its shortest bond (to Rh)", "isotope": "191Ir", "quadrupole_coupling_size_MHz": 47.0, "highest_NQR_line_MHz": 24.2}}}, "ground_state": {"method": "r²SCAN", "program": "dft", "energy_above_hull_meV_per_atom": 31, "magnetic_order": "none"}, "notes_on_the_results": {"notes": ["By Löwdin's projections in the DFT code, Ir's d orbitals hold 7.84 electrons, and dxy + dx²−y² − (dxz + dyz)/2 − dz² is +0.02, with z along the axis of Vzz. These counts move charge from anions to cations, so they compare only between sites with like neighbours, and to about 0.03 electron. A positive imbalance makes Vzz more positive, but uneven p orbitals, which aren't counted, often outweigh it.", "The gradient at Ir is less sure than the known error says.", "At Mo, Rh1, Rh2 and Rh3, a coarser mesh of k-points may change the gradient by up to a quarter, or by 0.04 × 10²¹ V/m² where it is small."]}, "run_times": {"this_property": ["r²SCAN single point with electric field gradients (9 atoms, 3,388 k-points): 83 s on 16 vCPUs (Intel Xeon).", "r²SCAN single point with electric field gradients on a coarser k-mesh as a check (9 atoms, 1,701 k-points): 3.4 min on 4 vCPUs (Intel Xeon).", "r²SCAN single point (9 atoms, 675 k-points): 18 s on 16 vCPUs (AMD EPYC).", "Together these used 41 vCPU-minutes."]}}